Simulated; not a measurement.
{"formula": "MoPt2Ge2Si", "space_group": "Pmc2_1", "property": "relaxed structure and formation energy", "method": {"name": "r²SCAN", "program": "our DFT code", "known_error": "On alloys and other crystals with few anions or none in our tests, it missed measured formation enthalpies by 0.05 eV per atom and volumes by 1.5% on average. Its competing phases and elements may have used any of our builds. Put on one zero, their energies agreed within 0.13 meV per atom in nine of ten, but about one magnetic run in fifty ended in another state."}, "notes": ["A learned potential took the relaxation's first steps, and DFT finished it. No distortion of lower symmetry was looked for, except any that an order of spins or orbitals brings, so the crystal may be unstable against one.", "The values with spin–orbit coupling rest on a further run, with no atom moved. All the others leave it out. In our tests on six compounds, our DFT code and VASP differed by 0.01 eV per atom on average in the coupling's effect on the formation energy.", "The hull is built from a list of measured and predicted phases of these elements, in the same method. Most of those were relaxed by a learned potential and then loosely by DFT, which in a few left the potential's cell as it was.", "In our tests the cohesive energies of 22 transition metals missed by 0.4 eV per atom on average, and a compound carries its elements' errors in proportion.", "The states at the Fermi level are averaged over about 0.1 eV.", "A label such as Pt1 counts that element's sites, in the structure's order.", "The formation energy is relative to bcc Mo, fcc Pt, diamond Ge and diamond Si.", "Our list of phases has no other structure of this formula, so none was compared."], "values": {"formation_energy_eV_per_atom": -0.457, "energy_above_hull_meV_per_atom": 12, "cohesive_energy_eV_per_atom": 5.36, "band_gap_eV": 0.0, "states_at_fermi_level_per_eV_per_atom": 0.21, "unenhanced_sommerfeld_coefficient_mJ_per_K2_per_mol_of_atoms": 0.49, "density_g_per_cm3": 11.74, "volume_Å3_per_atom": 15.55, "magnetic_order": "none", "formation_energy_with_spin_orbit_eV_per_atom": -0.438, "band_gap_with_spin_orbit_eV": 0.0, "states_at_fermi_level_with_spin_orbit_per_eV_per_atom": 0.21, "dimensions_of_bonding": 3, "is_polar": true, "nearest_neighbours_Å": {"Pt–Si": 2.38, "Pt–Ge": 2.49, "Mo–Ge": 2.57}, "neighbours": {"Mo": "6 Ge (2 at 2.57, 2 at 2.59 and 2 at 2.61 Å), 1 Si at 2.70 Å and 3 Pt (1 at 2.97, 1 at 3.01 and 1 at 3.02 Å)", "Pt1": "1 Si at 2.38 Å, 4 Ge (2 at 2.49 and 2 at 2.59 Å), 2 Pt at 2.96 Å and 3 Mo (1 at 2.97, 1 at 3.01 and 1 at 3.02 Å)", "Pt2": "4 Si (2 at 2.44 and 2 at 2.76 Å), 2 Ge at 2.52 and 2.57 Å and 4 Pt (2 at 2.85 and 2 at 2.96 Å)", "Ge1": "2 Pt at 2.49 Å and 4 Mo (2 at 2.57 and 2 at 2.59 Å)", "Ge2": "4 Pt (1 at 2.52, 1 at 2.57 and 2 at 2.59 Å), 2 Mo at 2.61 Å and 2 Si at 2.80 Å", "Si": "5 Pt (1 at 2.38, 2 at 2.44 and 2 at 2.76 Å), 1 Mo at 2.70 Å and 2 Ge at 2.80 Å"}, "shortest_distances_of_other_pairs_Å": {"Ge–Ge": 3.05, "Mo–Mo": 3.42, "Si–Si": 3.58}, "lowest_mixture_of_other_formulas": [{"formula": "MoPt2Ge3", "space_group": "Pmc2_1", "share_of_atoms": 0.667, "formation_energy_eV_per_atom": -0.381, "structure_is_by_analogy": true}, {"formula": "MoPt2Si3", "space_group": "Pmc2_1", "share_of_atoms": 0.333, "formation_energy_eV_per_atom": -0.646, "structure_is_from": "the Materials Project"}], "energy_above_that_mixture_meV_per_atom": 12}, "structure": {"cell": {"a": 3.576, "b": 9.325, "c": 5.595}, "sites": [["Mo", "2a", 0, 0.105, 0], ["Pt", "2a", 0, 0.2189, 0.4962], ["Pt", "2b", 0.5, 0.4722, 0.506], ["Ge", "2b", 0.5, 0.0653, 0.3242], ["Ge", "2b", 0.5, 0.2766, 0.8177], ["Si", "2a", 0, 0.3775, 0.1638]], "relaxed_in": "r²SCAN", "before_relaxation": {"source": "a calculated one from the Open Quantum Materials Database", "space_group": "Pmc2_1", "cell": {"a": 3.609, "b": 9.387, "c": 5.627}, "sites": [["Mo", "2a", 0, 0.1057, 0], ["Pt", "2a", 0, 0.2176, 0.4962], ["Pt", "2b", 0.5, 0.4703, 0.5018], ["Ge", "2b", 0.5, 0.0643, 0.323], ["Ge", "2b", 0.5, 0.2763, 0.8163], ["Si", "2a", 0, 0.3782, 0.1647]]}}, "notes_on_the_results": {"notes": ["No lower state came from starting with parallel or opposed spins.", "Its electrons could fill whole bands, but these overlap the next by at least 1.72 eV."]}, "run_times": {"relaxation_and_ground_state": ["The learned potential PET-MAD, first guess at the structure, which DFT may not use (12 atoms): 14 s on 4 vCPUs (AMD EPYC).", "Our DFT code, r²SCAN single point, 9 runs (12 atoms): from 25 s (160 k-points, light settings) to 89 s (462 k-points) on 4 vCPUs (Intel Xeon), summing to 6.4 min.", "Our DFT code, r²SCAN single point, 5 runs (spin-polarised, light settings): from 15 s to 47 s (both of those: 24 atoms, 96 k-points) on 16 vCPUs, summing to 2.4 min.", "Our DFT code, r²SCAN relaxation (12 atoms, 210 k-points, 6 steps): 31 s on 16 vCPUs (Intel Xeon).", "Our DFT code, r²SCAN single point with band energies (12 atoms, 240 k-points, bands at 219 k-points): 29 s on 16 vCPUs (Intel Xeon).", "Our DFT code, r²SCAN single point with density of states (12 atoms, 96 k-points, 768-point k-mesh for the density of states): 14 s on 16 vCPUs (Intel Xeon).", "Our DFT code, r²SCAN+SOC single point with density of states (12 atoms, 96 k-points, 768-point k-mesh for the density of states): 28 s on 16 vCPUs (AMD EPYC).", "Together these used 91 vCPU-minutes."]}}